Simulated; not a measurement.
{"formula": "C11H12N2S", "space_group": "P-1", "property": "Bader charges", "method": {"name": "r²SCAN+rVV10, with Bader's analysis of the density", "program": "our DFT code", "known_error": "In our tests on over 100 crystals, our DFT code's and VASP's mean charges of an element differed by 0.01 e in the median, and by about 0.3 e at most, in perchlorates, where our DFT code's match a calculation with all the electrons."}, "notes": ["Sites are numbered by element in the order of the structure's list, and are given only where an element's atoms differ by 0.05 e or more.", "A Bader charge is not an oxidation state: in a salt it's usually smaller, and in an alloy it also counts how the atoms share the space.", "Our own script averages the atoms' charges, and gives any maximum of the density on a bond between two like atoms of a non-metal or metalloid to those atoms.", "The remaining notes are on the crystal's structure and ground state.", "In a crystal of molecules, the gap in r²SCAN+rVV10 was typically 35 to 45% narrower than by G₀W₀ in our tests."], "values": {"mean_charges_e": {"C": 0.17, "H": 0.04, "N": -1.27, "S": 0.13}, "charges_of_unlike_sites_e": {"C1": 0.44, "C2": -0.04, "C3": 0.04, "C4": 0.9, "C5": -0.09, "C6": 0.37, "C7": 0.35, "C8": 0.02, "C9": -0.04, "C10": -0.02, "C11": -0.04, "H1": 0.01, "H2": 0.05, "H3": 0.05, "H4": 0.02, "H5": 0.05, "H6": 0.06, "H7": 0.01, "H8": 0.04, "H9": 0.02, "H10": 0.04, "H11": 0.08, "H12": 0.11, "N1": -1.32, "N2": -1.23}, "mean_basin_volumes_Å3": {"C": 9.4, "H": 6.5, "N": 13.4, "S": 24.1}}, "structure": {"cell": {"a": 6.514, "b": 8.262, "c": 9.303, "alpha": 89.72, "beta": 72.7, "gamma": 80.51}, "sites": [["C", "2i", 0.0418, 0.3295, 0.2924], ["C", "2i", 0.0685, 0.3515, 0.1394], ["C", "2i", 0.0828, 0.0631, 0.7958], ["C", "2i", 0.0756, 0.706, 0.4713], ["C", "2i", 0.1265, 0.9271, 0.2469], ["C", "2i", 0.2266, 0.3025, 0.3449], ["C", "2i", 0.2732, 0.2571, 0.6029], ["C", "2i", 0.2829, 0.0866, 0.667], ["C", "2i", 0.2793, 0.344, 0.0441], ["C", "2i", 0.4383, 0.2972, 0.2506], ["C", "2i", 0.4605, 0.3179, 0.0989], ["H", "2i", 0.057, 0.1532, 0.8882], ["H", "2i", 0.0714, 0.6265, 0.903], ["H", "2i", 0.1048, 1.0098, 0.3434], ["H", "2i", 0.1153, 0.9416, 0.8401], ["H", "2i", 0.2032, 0.3525, 0.6934], ["H", "2i", 0.2565, 0.9617, 0.1531], ["H", "2i", 0.3122, -0.0063, 0.5761], ["H", "2i", 0.3064, 0.3607, 0.9245], ["H", "2i", 0.4253, 0.0648, 0.7083], ["H", "2i", 0.3786, 0.6817, 0.9794], ["H", "2i", 0.4365, 0.2791, 0.5424], ["H", "2i", 0.4226, 0.7184, 0.7062], ["N", "2i", 0.1462, 0.2819, 0.4972], ["N", "2i", 0.1448, 0.6773, 0.5904], ["S", "2i", 0.2448, 0.723, 0.2898]], "relaxed_in": "r²SCAN+rVV10", "starting_structure": "a measured one from the Crystallography Open Database"}, "ground_state": {"method": "r²SCAN+rVV10", "program": "our DFT code", "energy_above_hull_meV_per_atom": 162, "magnetic_order": "none"}, "notes_on_the_results": {"notes": ["The remaining notes are on the crystal's structure and ground state.", "Its volume ends 6% smaller than in the measured structure from which it began. The calculation leaves out thermal and zero-point expansion."]}, "run_times": {"this_property": ["Our DFT code, r²SCAN+rVV10 single point with Bader charges (52 atoms, 90 k-points): 32 s on 16 vCPUs (AMD EPYC)."]}}